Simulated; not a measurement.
{"formula": "LiCuSbO4", "space_group": "Imma", "property": "band gap", "method": {"name": "HSE06, without phonons or spin–orbit coupling, but for the values that name the coupling", "program": "dft", "known_error": "In our tests on nine magnetic oxides of copper, HSE06's gap was always wider than the measured one, by 1.4 eV on average."}, "notes": ["The least direct gap is taken within one spin.", "Excitations within a partly filled d shell can absorb light far below this gap.", "That is with the moments along c, and is only an estimate, since a magnet's band edges may be other states in the two methods.", "Coordinates of k are in the reciprocal axes of the conventional cell.", "The remaining notes are on the crystal's structure and ground state.", "r²SCAN can choose the wrong magnetic order, or give one to a crystal that really has none."], "caution": "The crystal's structure or ground state is in some doubt; see the notes after the results.", "values": {"band_gap_eV": 3.34, "gap_type": "indirect", "valence_top_at": "zone-boundary point k = (0, 0.5, 0.5)", "conduction_bottom_at": "Γ", "least_direct_gap_eV": 3.39, "least_direct_gap_at": "Γ", "band_gap_with_spin_orbit_eV": 3.33, "sizes_of_the_largest_moments_within_atomic_spheres_μB": {"Cu": 0.74, "O": 0.13}}, "structure": {"cell": {"a": 5.725, "b": 6.04, "c": 9.224}, "sites": [["Li", "4e", 0, 0.25, 0.6559], ["Cu", "4c", 0.25, 0.25, 0.25], ["Sb", "4a", 0, 0, 0], ["O", "8h", 0, 0.0294, 0.2143], ["O", "8i", 0.2318, 0.25, 0.9862]], "relaxed_in": "r²SCAN", "starting_structure": "a calculated one from the Materials Project"}, "ground_state": {"method": "r²SCAN", "program": "dft", "energy_above_hull_meV_per_atom": 41, "band_gap_eV": 1.45, "band_gap_with_spin_orbit_eV": 1.44, "magnetic_order": "ferromagnetic", "kind_of_order_is_decided_in_this_method": false}, "notes_on_the_results": {"notes": ["Both edges belong to the majority spin.", "The gap with spin–orbit coupling is HSE06's, less the 0.01 eV that the coupling takes from the gap in r²SCAN on this structure.", "The remaining notes are on the crystal's structure and ground state.", "Another structure of this formula, one from the Materials Project in space group Cmc2_1, lies 19 meV per atom below the crystal.", "The magnetic order is undecided, since the lowest states are too close to rank with confidence.", "The gap depends on the order: in r²SCAN and on the same k-points, another state, with opposed spins and no net moment, has a gap that is 0.06 eV wider."]}, "run_times": {"this_property": ["HSE06 single point with band energies (14 atoms, 48 k-points, bands at 5 k-points, spin-polarised): 39 s on 16 vCPUs (Intel Xeon)."]}}